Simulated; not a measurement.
{"formula": "OsSi", "space_group": "P2_13", "property": "an insulator's gap by self-consistent GW, with excitons in the screening", "method": {"name": "QSGW with the vertex, starting from the crystal as relaxed in r²SCAN", "program": "VASP 6.6.1; our DFT code", "as_run": ["QSGW with the vertex, by VASP on top of our DFT code's G₀W₀, on the structure that r²SCAN relaxed in our DFT code, without spin–orbit coupling or phonons. Starting from HSE06, the levels and orbitals are iterated in both G and the screening, first plainly and then with the attraction between electrons and holes in the screening."], "by_quantity": ["band gap, least direct gap: QSGW with the vertex"], "in_general": "Quasiparticle self-consistent GW, with a vertex that adds the attraction between electrons and holes to its screening, and so removes most of plain QSGW's excess. A like method missed measured gaps by 0.3 eV on average over 101 crystals (Großmann and colleagues, 2025). Spin–orbit coupling and phonons, which both narrow gaps, are left out. Our DFT code calculates the first step and VASP the further cycles. Our own scripts extrapolate the first step in plane waves and k-points, add the cycles' change, corrected for their coarse mesh, and interpolate onto denser bands."}, "notes": ["QSGW with the vertex, by VASP on top of our DFT code's G₀W₀, on the structure that r²SCAN relaxed in our DFT code, without spin–orbit coupling or phonons. Starting from HSE06, the levels and orbitals are iterated in both G and the screening, first plainly and then with the attraction between electrons and holes in the screening.", "The attraction between electrons and holes makes the electrons screen more strongly, and that is what narrows the gap.", "Spin–orbit coupling on Os can narrow the gap by tenths of an eV or more where its p or d states form a band edge, above all a degenerate one."], "values": {"band_gap_by_QSGW_with_the_vertex_in_eV": 0.71, "least_direct_gap_by_QSGW_with_the_vertex_in_eV": 0.76}, "structure": {"cell": {"a": 4.758}, "sites": [["Os", "4a", 0.1264, 0.1264, 0.1264], ["Si", "4a", 0.4145, 0.4145, 0.4145]], "relaxed_in": "r²SCAN", "starting_structure": "a measured one from the Crystallography Open Database"}, "notes_on_the_results": {"notes": ["Band gap by QSGW with the vertex: 0.71 eV, indirect, from a point near k = (0.29, 0, 0) to a point near k = (0.4, 0.04, 0). At their nearest, the two edges' k-points lie 0.15 Å⁻¹ apart. The least direct gap is 0.76 eV, at a point near k = (0.33, 0, 0). Other k-points, in another valley or along a flat band, lie so near an edge in energy that whether the gap is direct is too close to tell. Here k is in the reciprocal axes of the conventional cell.", "Between the two edge states HSE06 gives a gap of 1.15 eV, one step of GW from it gives 0.91, QSGW gives 0.77 and QSGW with the vertex gives 0.71."], "on_the_method": {"caveats": ["The vertex's step is from 16 k-points, with 24 filled bands and 26 empty ones. The numerical error is about ±0.25 eV, its largest part from the wide broadening with which the cycles were run."], "uncertainty_of_the_calculation": {"band gap": "0.25 eV"}}}, "run_times": {"this_calculation": ["Our DFT code, G₀W₀@HSE06 quasiparticle energies with their ground state (8 atoms, 4×4×4 k-mesh, 285 bands, 100 eV screening cutoff): 3.3 min on 4 vCPUs (AMD EPYC).", "Our DFT code, G₀W₀@HSE06 quasiparticle energies with their ground state (8 atoms, 128 k-points, 285 bands, 100 eV screening cutoff): 7.5 min on 16 vCPUs (Intel Xeon).", "Our DFT code, G₀W₀@r²SCAN quasiparticle energies with their ground state, 4 runs (8 atoms, 4 k-points): from 14 s (285 bands, 100 eV screening cutoff) to 5.4 min (1,996 bands, 400 eV screening cutoff) on 4 vCPUs, summing to 7.2 min."]}}